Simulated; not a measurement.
{"formula": "AgCuInGaTe4", "space_group": "I-4", "property": "point defect", "of": {"defect": "interstitial H"}, "method": {"name": "HSE06 supercell at one k-point, with the atoms held where r²SCAN+rVV10 left them after a search in PBEsol, and corrected for its size", "program": "VASP 6.6.1, with our DFT code for the band gap and the permittivities, and pydefect 0.10.1 for the correction", "known_error": "Hydrogen's levels were 0.09 eV from measured ones on average in eight semiconductors."}, "notes": ["Charges from +1 to −1 were calculated, in a supercell of 48 atoms whose images lie 11.6 Å apart. There, at one mean-value k-point, away from Γ, VASP relaxed eleven defect structures with PBEsol, and then, with r²SCAN+rVV10, the best at each charge that the defect held. A relaxation stops, often at its first step in the second functional, once it is predicted to gain under 4 meV more in the first or 8 meV in the second, and that gain is counted. One that runs out of steps may have up to 50 meV left. The size correction (after Kumagai and Oba) uses a static permittivity of 12.8 to 13.4 by axis.", "Only its likeliest places were calculated, so a lower one may have been missed. Only the nearest neighbours are listed, so longer bonds may be left out.", "The remaining notes are on the crystal's structure and ground state.", "r²SCAN+rVV10 puts Cu's and Ag's filled d levels too high, so such a compound's gap is typically 0.6 to 1.1 eV too narrow, and can close.", "With spin–orbit coupling a gap in r²SCAN+rVV10 is usually too narrow, so it needn't be nearer the real one than the gap without."], "caution": "Some of these results are doubtful; see the notes after them.", "values": {"host_band_gap_eV": 1.1, "stable_charges": [1, -1], "transition_levels": [{"charges": "+1/-1", "above_valence_band_eV": 0.64, "below_conduction_band_eV": 0.47}]}, "structure": {"cell": {"a": 6.256, "c": 12.25}, "sites": [["Ag", "2a", 0, 0, 0], ["Cu", "2c", 0, 0.5, 0.25], ["In", "2d", 0, 0.5, 0.75], ["Ga", "2b", 0, 0, 0.5], ["Te", "8g", 0.2241, 0.2581, 0.3744]], "relaxed_in": "r²SCAN+rVV10", "starting_structure": "a calculated one from the Materials Project"}, "ground_state": {"method": "r²SCAN+rVV10", "program": "our DFT code", "energy_above_hull_meV_per_atom": 5, "magnetic_order": "none"}, "notes_on_the_results": {"notes": ["VASP then ran HSE06 on three of the defect's structures and on the perfect cell, with the atoms held. Those are the states that were stable in r²SCAN or might become so, and the hybrid hasn't tested any other charge. The valence-band top is the perfect cell's highest level, moved by r²SCAN's step from its k-point to the true top, and the gap of 1.1 eV is HSE06's by our DFT code. These values leave out spin–orbit coupling, which narrows the ground state's gap by 0.18 eV.", "As the Fermi level rises through the gap, the defect's charge goes from +1 to −1. (+1/−1) lies 0.64 eV above the valence-band top and 0.47 eV below the conduction-band bottom. It takes more than one electron at once (negative U), and there the charge 0 lies 0.46 eV higher by a hydrogen-like estimate.", "Counting from the valence-band top, the study from r²SCAN+rVV10's energies, in the same gap, has (+1/−1) at 0.57 eV.", "At a charge of +1, it has 1 Cu at 1.74 Å and 1 Te at 1.78 Å. At a charge of −1, it has 1 Ga at 1.60 Å, and one Ga atom has moved 1.1 Å towards it.", "At a charge of +1, HSE06 leaves a force of 0.7 eV/Å, net of any in the perfect cell, on an atom, so that state might gain up to some tenths of an eV by relaxing."]}, "run_times": {"this_property": ["Our DFT code, r²SCAN single point, 2 runs (8 atoms): 13 s (36 k-points) and 27 s (144 k-points) on 4 vCPUs (Intel Xeon Platinum 8488C).", "Our DFT code, r²SCAN single point with band energies, 3 runs (8 atoms): from 14 s (5×5×5 k-mesh, bands at 3 k-points) to 46 s (75 k-points, bands at 4 k-points) on 4 vCPUs, summing to 1.7 min.", "Our DFT code, HSE06 single point with band energies (8 atoms, 75 k-points, bands at 1 k-point): 69 s on 16 vCPUs (Intel Xeon).", "Our DFT code, r²SCAN DFPT Γ-point phonons, permittivity and Born charges with their ground state (8 atoms, 144 k-points, further k-points of its own for the field's response): 2.8 min on 16 vCPUs (Intel Xeon).", "pydefect, finite-size charge corrections, 14 runs: 2 to 5 s each on 4 vCPUs, summing to 51 s.", "Its runs, timed or not, include those on the perfect crystal, and the semilocal search for the defect's structures."]}}